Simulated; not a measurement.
{"formula": "AgIn(HPO4)2", "space_group": "P2_1/c", "property": "elastic stiffness", "method": {"name": "r²SCAN, from the stresses under strains of about 1% with the atoms relaxed, at 0 K", "program": "dft", "known_error": "In our tests of r²SCAN on semiconductors and insulators without moments, the bulk modulus was typically 6% from the measured one (167 crystals), and the shear modulus 4%, mostly too high (57)."}, "notes": ["The constants are the independent ones, in Voigt's notation, with x along a and y in the plane of a and b.", "The first three moduli are a polycrystal's, as Hill's means of Reuss's and Voigt's bounds, and they give the sound speeds and the Debye temperature. The hydrostatic bulk modulus is a single crystal's, in the limit of zero pressure. The minimum conductivity is Cahill's estimate of what vibrations alone would carry in the same solid fully disordered, at high temperature, and isn't the crystal's.", "An elastically stable crystal can still have unstable vibrations.", "The remaining notes are on the crystal's structure and ground state.", "r²SCAN puts Cu's and Ag's filled d levels too high, so such a compound's gap is typically 0.8 to 1.5 eV too narrow, and can close."], "values": {"bulk_modulus_GPa": 72.4, "shear_modulus_GPa": 28.7, "young_modulus_GPa": 76.1, "poisson_ratio": 0.32, "elastically_stable": true, "elastic_constants_GPa": {"C11": 138, "C12": 37.3, "C13": 54.6, "C22": 99.3, "C23": 44.7, "C33": 175, "C44": 22.1, "C55": 28.7, "C66": 15.5, "C15": 7.8, "C25": 11.2, "C35": -1.6, "C46": 0.8}, "density_g_per_cm3": 4.29, "hydrostatic_bulk_modulus_GPa": 68.6, "bulk_modulus_bounds_GPa": [68.6, 76.2], "shear_modulus_bounds_GPa": [25.8, 31.6], "universal_anisotropy_index": 1.2, "bulk_over_shear_modulus": 2.52, "young_moduli_along_x_y_z_GPa": [114, 79.8, 141], "linear_compressibilities_along_x_y_z_per_TPa": [4.45, 7.83, 2.29], "longitudinal_sound_speed_km_per_s": 5.08, "transverse_sound_speed_km_per_s": 2.59, "mean_sound_speed_km_per_s": 2.9, "debye_temperature_K": 383, "minimum_lattice_thermal_conductivity_W_per_m_K": 1.1}, "structure": {"cell": {"a": 6.645, "b": 14.553, "c": 6.669, "beta": 95.55}, "sites": [["Ag", "4e", 0.2, 0.0703, 0.4847], ["In", "4e", 0.2355, 0.6076, 0.3777], ["H", "4e", 0.0489, 0.2179, 0.8034], ["H", "4e", 0.4526, 0.2379, 0.59], ["P", "4e", 0.2444, 0.1181, 0.9946], ["P", "4e", 0.2772, 0.6539, 0.8793], ["O", "4e", 0.0907, 0.0997, 0.1466], ["O", "4e", 0.17, 0.7464, 0.8491], ["O", "4e", 0.2056, 0.5986, 0.0549], ["O", "4e", 0.1861, 0.2081, 0.8701], ["O", "4e", 0.2439, 0.5944, 0.6926], ["O", "4e", 0.2587, 0.0383, 0.8469], ["O", "4e", 0.4496, 0.1435, 0.105], ["O", "4e", 0.4895, 0.173, 0.5687]], "relaxed_in": "r²SCAN", "starting_structure": "a calculated one from the Materials Project"}, "ground_state": {"method": "r²SCAN", "program": "dft", "energy_above_hull_meV_per_atom": 0, "magnetic_order": "none"}, "run_times": {"this_property": ["r²SCAN relaxation in a fixed cell for the elastic constants, 9 runs (56 atoms, 30 k-points): from 20 s (4 steps) to 1.8 min (8 steps) on 16 vCPUs, summing to 9.8 min."]}}